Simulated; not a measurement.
{"material": "amorphous SiO₂/largely crystalline HfO₂ with an oxide layer of 50% Be and 50% C, at 3.6×10¹⁴ cations/cm²", "family": "thinner and thicker dipole layers between amorphous silica and largely crystalline hafnia", "design": {"dopant": "Be", "codopant": "C", "share": 50, "cations": 4}, "added_cations_1e14_per_cm2": {"Be": 1.81, "C": 1.81}, "method": "Learned potentials made this structure. NEP89 quenched the two films, and PET-MAD relaxed them, and then, with every mass set to 25 u, melted the middle of the stack at 5000 K, held it at 3200 K for 4.5 ps, cooled it to 1400 K in 9 ps and then to 100 K, and relaxed it. r²SCAN at 500 eV (PAW, Γ point, dipole correction) then relaxed it for up to 12 steps, towards 0.12 eV/Å. Atoms tagged 0 stayed where the potentials put them, and those tagged 2 moved as one body. The undoped stacks' and crystalline oxides' values were calculated beforehand in the DFT code, with the same PAW files. A threshold shift is the vacuum step of a blank, which is the same stack with a layer of HfO₂, less this stack's. In trials with C alone, at eight cations a cell, no chain of bonds joined the silica to the hafnia in 12 of 16 cells. The shift of such a cell is that of two separate faces with the oxide between them, and not of a bonded gate stack. About half of the carbon was free CO₂. The blank's layer has as many cations as this one. What HSE06 adds to the blank is taken from a blank with eight. No cell was tested for whether bonds still join the silica to the hafnia.", "check_against_measurements": "At this dose the method failed its check. With La, Al and Y, mean shifts from the blank were 0.165 V off, where predicting no shift gives 0.166, though the three came out in the measured order. From the stack with no layer, which wasn't the check's zero, they were 0.05 V off. The measured values were interpolated or scaled from other doses, and the other elements and quantities are unchecked at this one. No measured shift was compared for Be. No measured shift was compared for C.", "limits": "There is no silicon channel, gate metal or fixed charge, and the layer was put at the interface by hand. The potentials have no explicit long-range electrostatics. PET-MAD's energies favour large dipoles more than r²SCAN's do, so it probably exaggerates differences between layers. The slab's free faces can set its gap. The melt's height is fixed by an assumed volume for each oxide, which the added thickness mostly repeats.", "note": "This is one small glass. Its step scatters from glass to glass by 0.6 to 1.2 V, depending on the layer, so only the mean of many is a prediction. A state's shares are as the DFT code divides it among the atoms, and another division would give other shares.", "zero_of_the_shifts": "The blank only adds HfO₂ to HfO₂, which should shift nothing, yet its vacuum step lies 0.21 ± 0.05 V from that of the stack with no layer, for an unknown cause. So the zero of these shifts is unsure by about that much, and those from the blank were mostly more negative than the measured ones. This layer's mean shift is negative from the blank and positive from the stack with no layer, so the calculation doesn't show which way it moves a threshold.", "threshold_shift_of_all_cells_V": {"mean": -0.078, "standard_error": 0.097, "cells": 120, "mean_from_the_stack_with_no_layer": 0.145}, "r2SCAN": {"vacuum_step_hafnia_less_silica_eV": -2.195, "slab_gap_eV": 4.116, "highest_filled_state_shares": {"O": 0.96, "Si": 0.04, "Hf": 0.0, "Be": 0.0, "C": 0.0}, "lowest_empty_state_shares": {"O": 0.4, "Si": 0.0, "Hf": 0.6, "Be": 0.0, "C": 0.0}, "threshold_shift_V": 0.408, "largest_force_left_eV_per_angstrom": 0.053, "dopants": {"Be": {"effective_coordination_number": 2.87, "oxygen_bond_angstrom": 1.55, "share_of_its_oxygens_on_Si": 0.6, "share_of_its_oxygens_on_Hf": 0.6}, "C": {"effective_coordination_number": 2.96, "oxygen_bond_angstrom": 1.282, "share_of_its_oxygens_on_Si": 0.33, "share_of_its_oxygens_on_Hf": 0.5}}, "Si_O_Si_bridges": 44, "oxygens_on_one_Si": 8, "O_O_bonds": 0}, "structure_from_the_learned_potentials": {"cell_angstrom": [10.5, 10.5, 28.0], "elements": "O O O O O Si Si O Si Si Si Si O O O O O O Si O O O Si O Si Si O Si Si O O O O O O Si O O O O Si O O O O Si Si Si O O O Si Si Si O O O O O O O Si O O O Si O O Si Si O O Hf O O O Hf Hf O O O O Hf O O Hf O O Hf O Hf O O O Hf O O O O O Hf Hf O O O O O O O Hf O O O O O O O Hf Hf Hf Hf O O O O O Hf O O Hf Hf O O Hf Hf O O Hf Hf O Hf Hf O O O O Be O O C Be O C O", "tags": "0001110111010010110000111011001110100011000101001010110000100111100011111221121121211121112222111222211222222112111211222111222222121121121112211111111111", "positions_angstrom": [[0.65, 7.372, 8.801], [7.923, 1.244, 9.03], [8.606, 9.774, 6.017], [4.816, 6.741, 16.87], [2.906, 0.508, 11.13], [7.559, 7.125, 10.176], [7.054, 9.508, 6.459], [7.551, 5.931, 11.281], [8.116, 2.831, 9.409], [6.696, 5.649, 12.665], [3.577, 5.791, 7.392], [3.987, 9.451, 13.833], [9.646, 9.429, 8.324], [1.666, 3.479, 5.465], [8.973, 7.901, 10.307], [0.365, 2.667, 7.563], [1.544, 5.124, 13.778], [3.829, 7.258, 10.557], [6.63, 6.561, 7.195], [2.725, 1.775, 7.086], [2.504, 6.864, 6.792], [7.392, 6.573, 8.639], [1.731, 4.883, 12.186], [1.006, 5.553, 16.325], [5.634, 3.095, 11.388], [6.426, 0.661, 8.767], [5.341, 0.334, 9.926], [10.158, 2.572, 11.723], [10.016, 9.482, 6.756], [9.395, 3.806, 5.692], [0.311, 1.106, 11.445], [9.405, 3.017, 10.346], [6.311, 8.113, 10.576], [0.58, 0.2, 6.573], [9.238, 2.631, 13.035], [1.262, 1.297, 7.576], [8.175, 3.65, 8.005], [7.003, 2.709, 5.766], [6.82, 3.221, 10.288], [3.269, 4.864, 11.581], [0.353, 3.848, 6.416], [1.536, 0.612, 9.005], [5.041, 6.431, 7.483], [4.308, 2.773, 10.409], [3.737, 4.37, 6.646], [5.025, 7.803, 11.52], [5.783, 1.675, 6.075], [3.136, 2.977, 6.081], [0.945, 3.539, 11.852], [4.432, 2.27, 5.348], [5.37, 1.623, 12.148], [7.929, 3.869, 6.418], [2.865, 5.963, 10.39], [1.378, 0.27, 10.577], [6.676, 9.743, 8.032], [6.801, 7.912, 6.29], [5.627, 1.62, 7.709], [6.175, 0.134, 5.633], [5.005, 0.108, 14.486], [0.434, 5.36, 7.033], [0.163, 8.031, 6.34], [10.252, 8.504, 9.536], [0.755, 9.265, 10.57], [7.562, 5.763, 13.993], [4.46, 9.111, 12.338], [0.928, 6.899, 7.246], [2.892, 5.455, 8.823], [7.207, 5.324, 6.308], [4.353, 1.193, 10.887], [1.339, 4.397, 15.227], [1.363, 6.11, 11.12], [5.937, 4.209, 12.495], [10.391, 2.404, 17.278], [1.579, 0.164, 20.639], [10.324, 8.269, 22.649], [6.878, 6.538, 19.052], [10.141, 7.468, 16.842], [3.326, 1.58, 21.123], [3.902, 8.231, 14.823], [10.341, 1.191, 18.987], [6.828, 0.211, 22.594], [1.594, 1.226, 17.061], [10.324, 6.829, 21.126], [3.558, 9.586, 17.984], [5.489, 6.754, 12.649], [8.346, 5.278, 18.466], [5.075, 7.944, 20.836], [2.642, 3.535, 15.641], [1.543, 10.366, 18.535], [5.031, 1.835, 17.161], [5.076, 9.417, 22.224], [8.587, 5.415, 20.64], [3.326, 0.211, 22.596], [8.573, 7.941, 20.838], [3.134, 2.652, 17.367], [3.256, 1.358, 19.064], [8.549, 8.893, 16.848], [6.822, 8.27, 22.652], [5.075, 2.695, 20.832], [6.827, 5.46, 22.595], [5.076, 4.166, 22.223], [1.715, 5.57, 18.422], [8.652, 6.003, 16.597], [10.329, 5.46, 22.599], [3.326, 5.462, 22.597], [3.327, 8.271, 22.65], [8.587, 0.164, 20.64], [1.578, 5.414, 20.64], [10.328, 0.209, 22.597], [8.512, 10.249, 18.466], [2.474, 10.217, 13.85], [8.576, 2.692, 20.837], [3.345, 6.719, 19.069], [1.627, 7.496, 17.463], [6.468, 4.308, 17.74], [1.575, 7.942, 20.839], [7.994, 3.607, 15.41], [3.387, 8.039, 16.735], [3.324, 6.831, 21.125], [6.823, 6.831, 21.126], [1.576, 9.416, 22.225], [7.126, 9.85, 14.271], [1.191, 3.606, 18.13], [8.832, 0.951, 16.727], [5.081, 0.168, 20.639], [10.328, 3.02, 22.647], [8.576, 9.415, 22.225], [6.824, 3.021, 22.648], [1.579, 2.692, 20.836], [1.578, 4.166, 22.224], [9.024, 9.814, 15.187], [3.328, 3.02, 22.649], [6.636, 9.507, 18.456], [5.094, 5.68, 18.458], [6.825, 1.582, 21.124], [10.212, 6.265, 18.803], [1.805, 9.465, 15.862], [8.579, 4.166, 22.224], [5.173, 0.288, 18.563], [6.992, 1.464, 18.859], [7.078, 2.563, 16.955], [10.327, 1.579, 21.123], [5.077, 5.416, 20.638], [8.796, 3.373, 18.013], [10.006, 8.16, 14.986], [0.055, 3.323, 15.302], [9.174, 3.171, 14.444], [10.4, 9.193, 18.379], [0.412, 0.133, 14.591], [6.298, 0.272, 14.639], [7.988, 5.212, 15.324], [3.55, 4.356, 18.264], [1.547, 10.089, 14.802], [6.702, 1.316, 15.186]]}, "structure_after_r2SCAN": {"cell_angstrom": [10.5, 10.5, 28.0], "elements": "O O O O O Si Si O Si Si Si Si O O O O O O Si O O O Si O Si Si O Si Si O O O O O O Si O O O O Si O O O O Si Si Si O O O Si Si Si O O O O O O O Si O O O Si O O Si Si O O Hf O O O Hf Hf O O O O Hf O O Hf O O Hf O Hf O O O Hf O O O O O Hf Hf O O O O O O O Hf O O O O O O O Hf Hf Hf Hf O O O O O Hf O O Hf Hf O O Hf Hf O O Hf Hf O Hf Hf O O O O Be O O C Be O C O", "tags": "0001110111010010110000111011001110100011000101001010110000100111100011111221121121211121112222111222211222222112111211222111222222121121121112211111111111", "positions_angstrom": [[0.65, 7.372, 8.801], [7.923, 1.244, 9.03], [8.606, 9.774, 6.017], [5.121, 6.639, 16.59], [2.924, 0.518, 11.12], [7.581, 7.138, 10.152], [7.054, 9.508, 6.459], [7.542, 5.938, 11.243], [8.135, 2.826, 9.39], [6.663, 5.677, 12.608], [3.577, 5.791, 7.392], [4.133, 9.458, 13.74], [9.646, 9.429, 8.324], [1.666, 3.479, 5.465], [8.993, 7.908, 10.322], [0.365, 2.667, 7.563], [1.548, 5.1, 13.623], [3.815, 7.341, 10.483], [6.63, 6.561, 7.195], [2.725, 1.775, 7.086], [2.504, 6.864, 6.792], [7.392, 6.573, 8.639], [1.774, 4.861, 12.047], [1.135, 5.434, 16.139], [5.664, 3.092, 11.386], [6.426, 0.661, 8.767], [5.347, 0.334, 9.924], [10.236, 2.574, 11.586], [10.016, 9.482, 6.756], [9.395, 3.806, 5.692], [0.318, 1.073, 11.397], [9.486, 3.022, 10.225], [6.344, 8.143, 10.513], [0.58, 0.2, 6.573], [9.302, 2.666, 12.874], [1.262, 1.297, 7.576], [8.175, 3.65, 8.005], [7.003, 2.709, 5.766], [6.884, 3.219, 10.33], [3.326, 4.918, 11.503], [0.353, 3.848, 6.416], [1.536, 0.612, 9.005], [5.041, 6.431, 7.483], [4.348, 2.782, 10.396], [3.737, 4.37, 6.646], [5.044, 7.846, 11.422], [5.783, 1.675, 6.075], [3.136, 2.977, 6.081], [1.064, 3.486, 11.684], [4.432, 2.27, 5.348], [5.382, 1.624, 12.145], [7.929, 3.869, 6.418], [2.882, 6.025, 10.345], [1.409, 0.247, 10.558], [6.676, 9.743, 8.032], [6.801, 7.912, 6.29], [5.627, 1.62, 7.709], [6.175, 0.134, 5.633], [5.211, 0.036, 14.42], [0.434, 5.36, 7.033], [0.163, 8.031, 6.34], [10.264, 8.506, 9.53], [0.79, 9.242, 10.564], [7.526, 5.818, 13.93], [4.541, 9.185, 12.222], [0.928, 6.899, 7.246], [2.892, 5.455, 8.823], [7.207, 5.324, 6.308], [4.369, 1.204, 10.877], [1.462, 4.3, 15.023], [1.372, 6.113, 11.045], [5.915, 4.228, 12.481], [10.624, 2.272, 17.034], [1.833, 0.025, 20.352], [10.578, 8.13, 22.362], [7.131, 6.427, 18.779], [10.383, 7.374, 16.559], [3.58, 1.441, 20.836], [4.03, 8.183, 14.647], [10.597, 1.058, 18.717], [7.082, 0.072, 22.307], [1.844, 1.132, 16.779], [10.578, 6.69, 20.839], [3.802, 9.478, 17.736], [5.455, 6.776, 12.549], [8.6, 5.16, 18.207], [5.329, 7.804, 20.549], [2.796, 3.46, 15.369], [1.789, 10.241, 18.23], [5.276, 1.753, 16.873], [5.33, 9.278, 21.937], [8.841, 5.276, 20.353], [3.58, 0.072, 22.309], [8.827, 7.802, 20.551], [3.365, 2.558, 17.065], [3.503, 1.266, 18.77], [8.766, 8.79, 16.589], [7.076, 8.13, 22.365], [5.329, 2.556, 20.545], [7.081, 5.321, 22.308], [5.33, 4.027, 21.936], [1.944, 5.439, 18.164], [8.871, 5.931, 16.368], [10.583, 5.321, 22.312], [3.58, 5.323, 22.31], [3.581, 8.132, 22.363], [8.841, 0.024, 20.353], [1.832, 5.275, 20.353], [10.582, 0.07, 22.31], [8.747, 10.132, 18.196], [2.662, 10.274, 13.842], [8.83, 2.553, 20.55], [3.606, 6.615, 18.772], [1.868, 7.352, 17.217], [6.717, 4.192, 17.506], [1.829, 7.803, 20.552], [8.136, 3.588, 15.205], [3.641, 7.884, 16.555], [3.578, 6.692, 20.838], [7.077, 6.692, 20.839], [1.83, 9.277, 21.938], [7.255, 9.674, 13.979], [1.441, 3.474, 17.876], [9.05, 0.852, 16.493], [5.335, 0.029, 20.352], [10.582, 2.88, 22.36], [8.83, 9.276, 21.938], [7.078, 2.882, 22.362], [1.833, 2.553, 20.549], [1.832, 4.026, 21.938], [9.171, 9.689, 14.92], [3.582, 2.881, 22.362], [6.856, 9.414, 18.147], [5.357, 5.566, 18.169], [7.079, 1.443, 20.837], [10.449, 6.161, 18.566], [1.903, 9.345, 15.746], [8.833, 4.027, 21.937], [5.407, 0.201, 18.276], [7.223, 1.35, 18.604], [7.306, 2.452, 16.702], [10.581, 1.44, 20.836], [5.331, 5.277, 20.351], [9.04, 3.255, 17.764], [10.185, 8.066, 14.705], [0.202, 3.21, 15.101], [9.31, 3.14, 14.281], [10.636, 9.081, 18.101], [0.559, 0.069, 14.469], [6.518, 0.135, 14.417], [8.089, 5.188, 15.158], [3.792, 4.264, 17.946], [1.693, 10.043, 14.718], [7.044, 1.157, 14.915]]}, "run_times": ["melt and quench of 2 cells with the learned potential PET-MAD, 64 runs (154 atoms): 2,190 to 4,213 s each on 4 vCPUs (AMD EPYC, Intel Xeon).", "r²SCAN relaxation, 121 runs (154 atoms): 111 to 4,008 s each on 16 vCPUs (AMD EPYC, Intel Xeon).", "HSE06 single point, 4 runs (154 atoms): 328 to 388 s each on 16 vCPUs (AMD EPYC)."]}